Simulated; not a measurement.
{"material": "amorphous SiO₂/largely crystalline HfO₂ with an oxide layer of 75% Be and 25% Ta", "family": "dipole layers between amorphous silica and largely crystalline hafnia", "design": {"dopant": "Be", "codopant": "Ta", "share": 25}, "added_cations_1e14_per_cm2": {"Be": 5.44, "Ta": 1.81}, "method": "Learned potentials made this structure. NEP89 quenched the two films, and PET-MAD relaxed them, and then, with every mass set to 25 u, melted the middle of the stack at 5000 K, held it at 3200 K for 4.5 ps, cooled it to 1400 K in 9 ps and then to 100 K, and relaxed it. r²SCAN at 500 eV (PAW, Γ point, dipole correction) then relaxed it for up to 12 steps, towards 0.12 eV/Å. Atoms tagged 0 stayed where the potentials put them, and those tagged 2 moved as one body. The undoped stacks' and crystalline oxides' values were calculated beforehand in the DFT code, with the same PAW files. A threshold shift is the vacuum step of a blank, which is the same stack with a layer of HfO₂, less this stack's.", "check_against_measurements": "This method missed its check: for six elements, differences between mean shifts were 0.32 V off, where 0.25 was allowed and predicting no change gives 0.44. That supports a large change's direction, and not its size. The other quantities are unchecked. No measured shift was compared for Be.", "limits": "There is no silicon channel, gate metal or fixed charge, and the layer was put at the interface by hand. The potentials have no explicit long-range electrostatics. PET-MAD's energies favour large dipoles more than r²SCAN's do, so it probably exaggerates differences between layers. The slab's free faces can set its gap. The melt's height is fixed by an assumed volume for each oxide, which the added thickness mostly repeats.", "note": "This is one small glass. Its step scatters from glass to glass by 0.6 to 1.2 V, depending on the layer, so only the mean of many is a prediction. A state's shares are as the DFT code divides it among the atoms, and another division would give other shares.", "zero_of_the_shifts": "The blank only adds HfO₂ to HfO₂, which should shift nothing, yet its vacuum step lies 0.26 ± 0.05 V from that of the stack with no layer, for an unknown cause. So the zero of these shifts is unsure by about that much, and those from the blank were mostly more negative than the measured ones.", "threshold_shift_of_all_cells_V": {"mean": 0.172, "standard_error": 0.075, "cells": 128, "mean_from_the_stack_with_no_layer": 0.437}, "r2SCAN": {"vacuum_step_hafnia_less_silica_eV": -1.684, "slab_gap_eV": 4.067, "highest_filled_state_shares": {"O": 0.95, "Si": 0.03, "Hf": 0.0, "Be": 0.02, "Ta": 0.0}, "lowest_empty_state_shares": {"O": 0.37, "Si": 0.01, "Hf": 0.47, "Be": 0.0, "Ta": 0.15}, "threshold_shift_V": 0.768, "largest_force_left_eV_per_angstrom": 0.091, "dopants": {"Be": {"effective_coordination_number": 3.08, "oxygen_bond_angstrom": 1.552, "share_of_its_oxygens_on_Si": 0.62, "share_of_its_oxygens_on_Hf": 0.46}, "Ta": {"effective_coordination_number": 4.8, "oxygen_bond_angstrom": 1.919, "share_of_its_oxygens_on_Si": 0.4, "share_of_its_oxygens_on_Hf": 0.8}}, "Si_O_Si_bridges": 39, "oxygens_on_one_Si": 19, "O_O_bonds": 0}, "structure_from_the_learned_potentials": {"cell_angstrom": [10.5, 10.5, 29.0], "elements": "O O O O O O O O O O Si O O Si O Si O Si Si Si O O Si O Si Si O O O O O O O O O Si Si Si Si O O O O Si Si Si Si O O O O O O Si O Si Si Si O Si Si O O O Si O O O O O O O O O Hf O O Hf O O O O Hf Hf O Hf Hf O O O O O O O Hf Hf Hf O O O Hf O O O O Hf O O O O O Hf Hf O O O O Hf O O O Hf Hf O O Hf Hf O O O Hf O Hf O O Hf Hf O Hf O Hf O O O O Be O O O O Be Be O O O O Be Be O Ta Be Ta O", "tags": "1111110101100110011011001100011111101000000011001010110101000101010000002122121222221111211211111221122111122212122222112121221122222111112122111111111111111111111", "positions_angstrom": [[2.156, 2.37, 11.788], [2.96, 8.183, 13.078], [8.718, 9.75, 10.773], [0.832, 0.426, 10.692], [9.807, 5.213, 11.569], [8.28, 0.245, 18.137], [4.453, 9.65, 7.164], [9.768, 0.528, 15.893], [8.537, 1.467, 6.715], [8.442, 7.187, 10.575], [2.68, 1.917, 13.26], [7.376, 3.233, 5.402], [0.946, 4.693, 7.404], [7.353, 3.503, 13.594], [5.785, 0.374, 11.103], [6.876, 3.673, 9.326], [5.668, 2.308, 6.927], [5.651, 1.077, 12.555], [1.002, 2.094, 10.671], [7.638, 4.477, 6.443], [7.563, 4.661, 10.395], [6.997, 2.113, 9.734], [7.037, 1.801, 6.188], [3.736, 7.984, 9.223], [8.931, 10.005, 16.817], [10.078, 10.186, 9.949], [4.227, 7.091, 6.816], [0.634, 2.072, 6.996], [2.06, 8.692, 7.298], [1.55, 0.992, 14.024], [1.929, 6.155, 11.701], [4.52, 6.709, 11.418], [5.034, 9.057, 17.145], [10.091, 2.662, 11.112], [0.867, 4.517, 13.425], [10.15, 5.696, 7.428], [7.716, 8.496, 11.111], [1.544, 3.213, 7.734], [5.978, 0.838, 9.575], [6.539, 0.26, 5.811], [0.088, 8.867, 9.13], [5.784, 6.479, 8.793], [7.687, 3.846, 7.941], [4.573, 2.698, 8.053], [3.221, 6.687, 12.45], [5.059, 7.373, 9.996], [0.469, 8.68, 7.548], [9.09, 5.178, 6.303], [6.22, 8.43, 10.434], [5.279, 3.87, 8.968], [6.277, 0.03, 13.626], [10.352, 9.984, 6.772], [4.094, 1.17, 12.951], [0.84, 1.08, 15.545], [9.738, 0.863, 8.903], [6.425, 3.973, 16.411], [5.798, 6.813, 7.186], [8.84, 5.678, 10.348], [4.536, 1.378, 9.009], [9.944, 0.983, 7.302], [3.575, 8.362, 7.634], [3.396, 5.742, 13.877], [6.461, 5.6, 6.357], [0.32, 2.698, 15.481], [6.073, 9.755, 7.027], [3.043, 3.192, 14.178], [9.519, 5.755, 8.921], [6.605, 8.215, 6.875], [3.15, 3.108, 7.393], [6.627, 10.364, 8.443], [1.504, 2.949, 9.321], [10.481, 7.232, 7.031], [4.695, 1.447, 21.78], [1.387, 9.808, 15.835], [1.193, 8.168, 23.17], [1.19, 9.422, 21.587], [4.836, 3.663, 16.707], [6.442, 5.583, 22.069], [2.413, 3.167, 19.235], [1.195, 6.696, 21.782], [6.441, 4.209, 23.54], [8.189, 9.424, 21.587], [9.942, 5.585, 22.07], [4.694, 2.916, 23.171], [6.504, 6.038, 20.03], [8.625, 4.012, 19.226], [10.013, 6.768, 16.484], [3.733, 9.937, 15.208], [8.192, 6.699, 21.78], [7.047, 3.191, 15.16], [10.318, 3.963, 18.039], [1.196, 4.171, 21.59], [7.415, 9.39, 16.32], [6.657, 0.724, 19.927], [7.062, 6.825, 13.909], [1.228, 8.257, 19.521], [3.922, 5.626, 16.109], [2.944, 1.769, 23.597], [2.942, 4.21, 23.548], [1.357, 9.885, 18.553], [8.162, 7.4, 19.728], [9.938, 1.77, 23.597], [2.944, 7.02, 23.598], [4.143, 0.848, 18.282], [9.724, 8.668, 17.114], [4.648, 7.085, 19.583], [0.616, 7.384, 14.856], [6.442, 9.46, 23.545], [8.193, 1.452, 21.771], [4.693, 6.699, 21.778], [6.588, 8.415, 18.921], [9.94, 0.334, 22.07], [6.14, 10.456, 18.168], [6.441, 7.018, 23.597], [9.942, 7.02, 23.596], [4.698, 9.423, 21.585], [4.69, 4.171, 21.589], [2.942, 0.334, 22.07], [0.908, 6.731, 18.132], [9.061, 2.235, 19.625], [1.192, 1.447, 21.787], [2.995, 9.897, 17.408], [4.694, 8.168, 23.169], [8.259, 6.52, 17.924], [2.943, 9.461, 23.539], [8.192, 2.918, 23.166], [3.278, 2.643, 17.626], [6.146, 5.53, 15.834], [8.192, 4.176, 21.584], [6.447, 1.767, 23.594], [8.192, 8.168, 23.171], [9.941, 4.212, 23.541], [6.445, 0.331, 22.069], [3.373, 8.542, 19.115], [5.921, 0.921, 16.367], [1.354, 4.852, 19.074], [6.64, 7.416, 16.893], [9.83, 8.344, 19.948], [1.192, 2.92, 23.174], [3.013, 7.481, 16.123], [2.943, 5.582, 22.074], [9.937, 9.461, 23.542], [9.877, 5.49, 20.002], [2.956, 5.974, 19.931], [8.978, 3.426, 13.44], [2.367, 4.457, 13.758], [2.515, 4.66, 17.117], [8.229, 7.045, 15.424], [6.917, 5.007, 13.189], [2.056, 1.376, 16.725], [10.362, 3.719, 16.528], [0.714, 5.454, 12.219], [9.936, 4.912, 15.671], [7.277, 3.8, 17.754], [6.505, 2.452, 12.682], [7.563, 8.249, 12.693], [10.282, 3.901, 14.429], [9.672, 3.68, 12.072], [5.714, 7.887, 14.963], [2.139, 8.434, 14.799], [8.123, 1.088, 19.453], [5.592, 9.943, 15.269], [4.902, 6.438, 17.722]]}, "structure_after_r2SCAN": {"cell_angstrom": [10.5, 10.5, 29.0], "elements": "O O O O O O O O O O Si O O Si O Si O Si Si Si O O Si O Si Si O O O O O O O O O Si Si Si Si O O O O Si Si Si Si O O O O O O Si O Si Si Si O Si Si O O O Si O O O O O O O O O Hf O O Hf O O O O Hf Hf O Hf Hf O O O O O O O Hf Hf Hf O O O Hf O O O O Hf O O O O O Hf Hf O O O O Hf O O O Hf Hf O O Hf Hf O O O Hf O Hf O O Hf Hf O Hf O Hf O O O O Be O O O O Be Be O O O O Be Be O Ta Be Ta O", "tags": "1111110101100110011011001100011111101000000011001010110101000101010000002122121222221111211211111221122111122212122222112121221122222111112122111111111111111111111", "positions_angstrom": [[2.189, 2.417, 11.754], [2.927, 8.287, 13.013], [8.728, 9.756, 10.762], [0.844, 0.432, 10.695], [9.832, 5.226, 11.535], [8.24, 0.475, 18.011], [4.453, 9.65, 7.164], [9.74, 0.646, 15.781], [8.537, 1.467, 6.715], [8.42, 7.187, 10.595], [2.704, 2.014, 13.238], [7.376, 3.233, 5.402], [0.946, 4.693, 7.404], [7.343, 3.601, 13.547], [5.78, 0.401, 11.109], [6.876, 3.673, 9.326], [5.668, 2.308, 6.927], [5.674, 1.162, 12.533], [1.016, 2.101, 10.669], [7.638, 4.477, 6.443], [7.575, 4.652, 10.399], [7.0, 2.111, 9.723], [7.037, 1.801, 6.188], [3.736, 7.984, 9.223], [8.882, 10.167, 16.728], [10.091, 10.192, 9.949], [4.227, 7.091, 6.816], [0.634, 2.072, 6.996], [2.06, 8.692, 7.298], [1.545, 1.123, 13.989], [1.942, 6.206, 11.666], [4.535, 6.768, 11.43], [5.032, 9.222, 17.097], [10.108, 2.657, 11.132], [0.875, 4.597, 13.414], [10.15, 5.696, 7.428], [7.705, 8.522, 11.087], [1.544, 3.213, 7.734], [5.978, 0.838, 9.575], [6.539, 0.26, 5.811], [0.088, 8.867, 9.13], [5.784, 6.479, 8.793], [7.687, 3.846, 7.941], [4.573, 2.698, 8.053], [3.207, 6.782, 12.424], [5.065, 7.391, 9.984], [0.469, 8.68, 7.548], [9.09, 5.178, 6.303], [6.223, 8.464, 10.384], [5.279, 3.87, 8.968], [6.338, 0.144, 13.605], [10.352, 9.984, 6.772], [4.126, 1.259, 12.966], [0.818, 1.208, 15.498], [9.738, 0.863, 8.903], [6.405, 4.13, 16.348], [5.798, 6.813, 7.186], [8.835, 5.689, 10.343], [4.536, 1.378, 9.009], [9.944, 0.983, 7.302], [3.575, 8.362, 7.634], [3.375, 5.865, 13.877], [6.461, 5.6, 6.357], [0.294, 2.831, 15.465], [6.073, 9.755, 7.027], [3.063, 3.293, 14.152], [9.519, 5.755, 8.921], [6.605, 8.215, 6.875], [3.15, 3.108, 7.393], [6.627, 10.364, 8.443], [1.504, 2.949, 9.321], [10.481, 7.232, 7.031], [4.758, 1.723, 21.714], [1.344, 9.944, 15.782], [1.256, 8.444, 23.103], [1.254, 9.698, 21.52], [4.822, 3.836, 16.666], [6.505, 5.859, 22.003], [2.464, 3.357, 19.167], [1.258, 6.972, 21.716], [6.504, 4.485, 23.473], [8.252, 9.7, 21.52], [10.006, 5.861, 22.003], [4.758, 3.192, 23.105], [6.575, 6.269, 19.965], [8.618, 4.271, 19.156], [9.992, 6.92, 16.42], [3.693, 10.054, 15.152], [8.255, 6.975, 21.713], [7.009, 3.31, 15.11], [10.329, 4.164, 17.987], [1.259, 4.446, 21.523], [7.381, 9.558, 16.219], [6.673, 0.956, 19.851], [6.998, 6.916, 13.891], [1.298, 8.358, 19.489], [3.909, 5.813, 16.08], [3.008, 2.045, 23.531], [3.005, 4.486, 23.482], [1.35, 9.962, 18.469], [8.244, 7.618, 19.637], [10.001, 2.046, 23.53], [3.008, 7.296, 23.531], [4.116, 1.006, 18.24], [9.62, 8.812, 17.107], [4.699, 7.294, 19.519], [0.597, 7.526, 14.804], [6.505, 9.736, 23.478], [8.256, 1.728, 21.705], [4.756, 6.974, 21.712], [6.64, 8.618, 18.841], [10.003, 0.61, 22.004], [6.105, 10.646, 18.12], [6.504, 7.294, 23.53], [10.006, 7.296, 23.529], [4.762, 9.699, 21.518], [4.753, 4.447, 21.522], [3.005, 0.61, 22.003], [0.918, 6.905, 18.054], [9.025, 2.482, 19.522], [1.255, 1.723, 21.72], [2.983, 10.031, 17.354], [4.757, 8.444, 23.103], [8.272, 6.644, 17.868], [3.006, 9.737, 23.472], [8.256, 3.194, 23.099], [3.268, 2.785, 17.543], [6.136, 5.683, 15.76], [8.256, 4.452, 21.517], [6.51, 2.043, 23.528], [8.255, 8.444, 23.104], [10.004, 4.488, 23.474], [6.508, 0.607, 22.002], [3.432, 8.755, 19.086], [5.852, 1.081, 16.305], [1.382, 5.027, 19.002], [6.655, 7.587, 16.84], [9.92, 8.494, 19.972], [1.256, 3.196, 23.107], [2.98, 7.657, 16.105], [3.007, 5.858, 22.008], [10.001, 9.737, 23.476], [9.923, 5.713, 19.936], [2.961, 6.233, 19.86], [8.967, 3.502, 13.411], [2.368, 4.557, 13.761], [2.491, 4.824, 17.041], [8.219, 7.203, 15.354], [6.93, 5.109, 13.14], [2.028, 1.508, 16.68], [10.344, 3.88, 16.486], [0.729, 5.496, 12.18], [9.898, 5.054, 15.613], [7.268, 3.991, 17.686], [6.506, 2.554, 12.622], [7.509, 8.321, 12.667], [10.257, 4.01, 14.397], [9.667, 3.707, 12.04], [5.679, 8.022, 14.947], [2.118, 8.583, 14.742], [8.102, 1.334, 19.309], [5.558, 10.088, 15.217], [4.918, 6.614, 17.673]]}, "run_times": ["melt and quench of 2 cells with the learned potential PET-MAD, 64 runs (163 atoms): 3,108 to 7,064 s each on 4 vCPUs (AMD EPYC).", "r²SCAN relaxation, 128 runs (163 atoms): 104 to 1,560 s each on 16 vCPUs (AMD EPYC, Intel Xeon).", "HSE06 single point, 4 runs (163 atoms): 369 to 661 s each on 16 vCPUs (AMD EPYC, Intel Xeon)."]}